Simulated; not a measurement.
{"formula": "Bi3B6O14", "space_group": "P1", "property": "Bader charges", "method": {"name": "r²SCAN, with Bader's analysis of the density", "program": "our DFT code", "known_error": "In our tests on over 100 crystals, our DFT code's and VASP's mean charges of an element differed by 0.01 e in the median, and by about 0.3 e at most, in perchlorates, where our DFT code's match a calculation with all the electrons."}, "notes": ["Sites are numbered by element in the order of the structure's list, and are given only where an element's atoms differ by 0.05 e or more.", "A Bader charge is not an oxidation state: in a salt it's usually smaller, and in an alloy it also counts how the atoms share the space.", "Our own script averages the atoms' charges, and gives any maximum of the density on a bond between two like atoms of a non-metal or metalloid to those atoms.", "The values leave out spin–orbit coupling.", "The remaining notes are on the crystal's structure and ground state.", "r²SCAN can choose the wrong magnetic order, or give one to a crystal that really has none."], "caution": "The crystal's structure or ground state is in some doubt; see the notes after the results.", "structure": {"cell": {"a": 6.614, "b": 6.581, "c": 6.58, "alpha": 58.82, "beta": 88.78, "gamma": 87.28}, "sites": [["Bi", "1a", 0, 0, 0], ["Bi", "1a", 0.3073, 0.6042, 0.5942], ["Bi", "1a", 0.5993, 0.3795, 0.1599], ["B", "1a", 0.1477, 0.4408, 0.1757], ["B", "1a", 0.3314, 0.1593, 0.5827], ["B", "1a", 0.4864, 0.0123, 0.987], ["B", "1a", 0.6406, 0.9018, 0.7023], ["B", "1a", 0.8866, 0.6255, 0.6533], ["B", "1a", 0.9901, 0.0493, 0.5062], ["O", "1a", -0.0044, 0.6275, 0.1122], ["O", "1a", 0.1491, 1.0288, 0.6691], ["O", "1a", 0.2896, 0.3986, 0.3735], ["O", "1a", 0.2972, 0.4682, 0.9904], ["O", "1a", 0.3136, 0.9242, 0.1459], ["O", "1a", 0.413, 0.2131, 0.7518], ["O", "1a", 0.4764, 0.0207, 0.5255], ["O", "1a", 0.5781, 0.8329, 0.9397], ["O", "1a", 0.6453, 0.0937, 0.0792], ["O", "1a", 0.6974, 0.6591, 0.7243], ["O", "1a", 0.8062, 0.0605, 0.6219], ["O", "1a", 0.9931, 0.8257, 0.4954], ["O", "1a", 0.9945, 0.4231, 0.7171], ["O", "1a", 1.0236, 0.2306, 0.2608]], "relaxed_in": "r²SCAN", "starting_structure": "a calculated one from the Materials Project"}, "values": {"mean_charges_e": {"Bi": 2.11, "B": 2.43, "O": -1.49}, "charges_of_unlike_sites_e": {"Bi1": 2.19, "Bi2": 2.09, "Bi3": 2.04, "O1": -1.32, "O2": -1.55, "O3": -1.54, "O4": -1.39, "O5": -1.32, "O6": -1.56, "O7": -1.57, "O8": -1.59, "O9": -1.32, "O10": -1.59, "O11": -1.6, "O12": -1.57, "O13": -1.46, "O14": -1.53}, "mean_basin_volumes_Å3": {"Bi": 17.8, "B": 1.2, "O": 13.1}}, "ground_state": {"method": "r²SCAN", "program": "our DFT code", "energy_above_hull_meV_per_atom": 76, "magnetic_order": "ferromagnetic", "kind_of_order_is_decided_in_this_method": false}, "notes_on_the_results": {"notes": ["The remaining notes are on the crystal's structure and ground state.", "The crystal's relaxation moved far from the starting structure.", "Another structure of this formula, one from the Materials Project in space group P1 too but with its atoms arranged differently, lies 7 meV per atom below the crystal.", "The magnetic order is undecided, since the lowest states are too close to rank with confidence.", "In r²SCAN, a gap as narrow as this crystal's is often half the real one, or less.", "By the formula's charges, its Bi has a partly filled s shell, so in the real crystal those ions may split into two valences, and have no moments. In our tests the lowest forms of BaBiO₃, SrBiO₃ and BiO₂ had two Bi sites and no moments."]}, "run_times": {"this_property": ["Our DFT code, r²SCAN single point with Bader charges (23 atoms, 180 k-points, spin-polarised): 84 s on 16 vCPUs (AMD EPYC)."]}}